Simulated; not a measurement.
{"formula": "CrPSe3", "space_group": "P2_1/m", "property": "refractive index and optical absorption", "method": {"name": "r²SCAN+rVV10 by independent particles, moved to HSE06's gap, without excitons, local fields, phonons or spin–orbit coupling", "program": "dft", "known_error": "We have no test on magnets, and in our tests on 54 other crystals with direct gaps over 1.2 eV, it missed the refractive index measured below the gap by 3% on average."}, "notes": ["In a magnet one shift for all transitions is crude, and those within an ion's own shell, which colour many such crystals, are missing. Local fields would lower the index and the absorption most for light polarised perpendicular to its layers. In our tests on four layered semiconductors, that index less the one within the layers was 0.2 to 0.6 too high, so a large birefringence may be half the real one, and a small one many times too small or of the wrong sign.", "HSE06 can open a false gap in a magnetic chalcogenide, pnictide or intermetallic compound of V, Cr, Fe, Co or Ni that is really a metal, or make a real gap far too wide: in one of our tests three times the measured one.", "The onsets share the error of HSE06's gap. In our tests on 44 magnetic insulators of 3d metals, HSE06 missed the measured gap, mostly an edge of absorption, by 0.7 eV on average, and was usually too wide.", "Coordinates of k are in the reciprocal axes of the conventional cell.", "The remaining notes are on the crystal's structure and ground state.", "Without a U, the gap in r²SCAN+rVV10 of a compound with moments on an open d shell can be several times too narrow.", "r²SCAN+rVV10 can choose the wrong magnetic order, or give one to a crystal that really has none."], "caution": "The crystal's structure or ground state is in some doubt; see the notes after the results.", "values": {"refractive_index_at_long_wavelengths": 3.47, "electronic_permittivity": 12.0, "refractive_index_at_589_nm": 3.68, "refractive_index_at_589_nm_by_polarisation": {"along b": 3.86, "nearly perpendicular to the ab plane": 3.12, "at 6° from a": 4.29}, "birefringence_at_long_wavelengths": 1.12, "birefringence_at_589_nm": 1.166, "abbe_number": null, "onset_of_direct_absorption_at_1_per_μm_eV": 1.07, "onset_above_band_gap_eV": 0.15, "onset_of_direct_absorption_at_10_per_μm_eV": 1.53, "direct_absorption_at_589_nm_per_μm": 29, "efficiency_of_an_ideal_solar_cell_0.5_μm_thick_by_direct_absorption_percent": 25.9}, "structure": {"cell": {"a": 6.174, "b": 11.258, "c": 6.991, "beta": 112.96}, "sites": [["Cr", "4f", 0.2444, 0.0841, 0.4721], ["P", "2e", 0.6266, 0.25, 0.2246], ["P", "2e", 0.7849, 0.25, 0.5721], ["Se", "2e", 0.0032, 0.25, 0.2186], ["Se", "2e", 0.4976, 0.25, 0.6914], ["Se", "4f", 0.0199, 0.0936, 0.7123], ["Se", "4f", 0.4761, 0.0445, 0.2539]], "relaxed_in": "r²SCAN+rVV10", "starting_structure": "a calculated one from the Materials Project"}, "ground_state": {"method": "r²SCAN+rVV10", "program": "dft", "energy_above_hull_meV_per_atom": 26, "magnetic_order": "ferromagnetic", "kind_of_order_is_decided_in_this_method": false}, "notes_on_the_results": {"notes": ["Every transition is moved up by 0.47 eV, which makes the least direct gap 1.06 eV, as in HSE06. The band gap in HSE06 is 0.92 eV, and without phonons nothing is absorbed between the two.", "The transition across r²SCAN+rVV10's least direct gap, at a point near k = (0.5, 0.21, −0.5), is weak: its Kane energy 2|p|²/m is 0.14 eV, as a mean over polarisations. The first transition at that point whose mean Kane energy is 1 eV or more lies 1.67 eV higher.", "The polarisations' onsets lie close together: their spread, from where one reaches 1 per μm to where all do, is 0.06 eV.", "Up to 8 eV, the mean ε₂, smoothed, has peaks of 10 at 2.1 eV and 11 at 3.9 eV.", "Light of 589 nm lies above the direct gap, so the index there is the real part of a complex one, which we haven't tested and which can change fast with the wavelength. The mean index doesn't rise from 656 nm to 486, where it is 4.16 and 3.30, so it has no Abbe number.", "Sunlight (AM1.5G) offers 52.1 mA/cm² above the band gap of 0.92 eV, of which a film 500 nm thick on a mirror, with no reflection at its front, absorbs 44.8 by direct transitions. With only the radiative loss of a perfect absorber with that gap, a film's efficiency would be 25.9%.", "The remaining notes are on the crystal's structure and ground state.", "The crystal's relaxation began in space group C2/m with 10 atoms in the primitive cell, and didn't keep that symmetry.", "The magnetic order is undecided, since an order that lay near or below parallel spins in rougher runs has no final run on this structure.", "The gap depends on the magnetic order: on the k-points of the final runs in r²SCAN+rVV10, an order with opposed spins at +18.7 meV per Cr has a gap about 0.5 eV wider than the given order's."]}, "run_times": {"this_property": ["HSE06 single point with band energies (20 atoms, 18 k-points, bands at 5 k-points, spin-polarised): 1.7 min on 16 vCPUs (AMD EPYC).", "PBEsol+U single point, 6 runs (20 atoms, 8 k-points, spin-polarised): 15 to 31 s each on 4 vCPUs, summing to 2.3 min.", "PBEsol+U search for the lowest filling of the orbitals (20 atoms, 8 k-points, spin-polarised, light settings): 12 s on 4 vCPUs (AMD EPYC).", "HSE06 single point with band energies (20 atoms, 18 k-points, bands at 5 k-points, spin-polarised): 12 min on 16 vCPUs (AMD EPYC).", "r²SCAN+rVV10 single point with independent-particle optics, 2 runs (20 atoms, 90 k-points, spin-polarised): 82 s (1 k-point for the optics, 49 empty bands) and 40 min (104 empty bands) on 16 vCPUs (AMD EPYC).", "Together these used 15 vCPU-hours."]}}